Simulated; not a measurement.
{"formula": "Ba2Au7Al12", "space_group": "P-6", "property": "Mössbauer parameters", "of": {"nucleus": "197Au"}, "method": {"name": "r²SCAN", "program": "dft", "known_error": "Those of linear gold(I) were 11 to 38% too small, and those of square-planar gold(III) up to 1.9 mm/s off, most of all where the measured one is near zero."}, "notes": ["Spin–orbit coupling is left out, which can move the gradients at and beside Au. In our tests it moved some heavy elements' by next to nothing, and Bi's in Bi₂Se₃ by over half.", "Where the asymmetry is near 1, the signs and Vzz's axis say little.", "The line was fitted to shifts from −1.47 to +2.45 mm/s, so one outside that range may be further off."], "caution": "Some of these results are doubtful; see the notes after them.", "values": {"sites": {"Au1": {"isomer_shift_mm_per_s": null, "quadrupole_splitting_mm_per_s": 0.1, "Vzz_1e21_V_per_m2": 0.96, "asymmetry": 0, "Vzz_axis": "along c"}, "Au2": {"isomer_shift_mm_per_s": null, "quadrupole_splitting_mm_per_s": -1.85, "Vzz_1e21_V_per_m2": -15.5, "asymmetry": 0.89, "Vzz_axis": "at right angles to c"}, "Au3": {"isomer_shift_mm_per_s": null, "quadrupole_splitting_mm_per_s": -0.56, "Vzz_1e21_V_per_m2": -4.69, "asymmetry": 0.92, "Vzz_axis": "along c"}}}, "structure": {"cell": {"a": 10.492, "c": 4.231}, "sites": [["Ba", "1a", 0, 0, 0], ["Ba", "1d", "1/3", "2/3", 0.5], ["Au", "1e", "2/3", "1/3", 0], ["Au", "3j", 0.0544, 0.4374, 0], ["Au", "3k", 0.2655, 0.2399, 0.5], ["Al", "3j", 0.1077, 0.7171, 0], ["Al", "3j", 0.3829, 0.1896, 0], ["Al", "3k", 0.0328, 0.2771, 0.5], ["Al", "3k", 0.5452, 0.4307, 0.5]], "relaxed_in": "r²SCAN", "starting_structure": "a calculated one from the Alexandria database"}, "ground_state": {"method": "r²SCAN", "program": "dft", "energy_above_hull_meV_per_atom": 67, "magnetic_order": "none"}, "notes_on_the_results": {"notes": ["The parameters are for atoms at rest. Velocities are for the γ ray of 77.3 keV. The splitting has the sign of eQVzz, for the ground level's tabulated quadrupole moment Q of +547 mb (Stone, IAEA, INDC(NDS)-0833, 2021). A site's number counts its element's sites in the structure's order.", "At Au1 the isomer shift comes out as +5.27 mm/s.", "At Au1, a coarser mesh of k-points changes the quadrupole splitting by 0.02 mm/s.", "At Au2 the isomer shift comes out as +5.28 mm/s.", "At Au3 the isomer shift comes out as +5.19 mm/s.", "At Au3, a coarser mesh of k-points changes the quadrupole splitting by 0.03 mm/s.", "By Löwdin's projections in the DFT code, Au1's d orbitals hold 9.52 electrons, and dxy + dx²−y² − (dxz + dyz)/2 − dz² is −0.03, with z along the axis of Vzz; Au2's d orbitals hold 9.54 electrons, and dxy + dx²−y² − (dxz + dyz)/2 − dz² is +0.02, with z along the axis of Vzz; Au3's d orbitals hold 9.51 electrons, and dxy + dx²−y² − (dxz + dyz)/2 − dz² is +0.04, with z along the axis of Vzz. These counts move charge from anions to cations, so they compare only between sites with like neighbours, and to about 0.03 electron. A positive imbalance makes Vzz more positive, but uneven p orbitals, which aren't counted, often outweigh it.", "The isomer shift is against a source in Pt, from the density at the nucleus by a straight line that is fitted to the measured shifts of 12 sites. It misses those by nearly a fifth of their range, so the shift isn't given as a value."]}, "run_times": {"this_property": ["r²SCAN single point with electric field gradients (21 atoms, 540 k-points): 1.9 min on 4 vCPUs (Intel Xeon).", "r²SCAN single point with electric field gradients on a coarser k-mesh as a check (21 atoms, 300 k-points): 53 s on 4 vCPUs (Intel Xeon).", "r²SCAN single point (21 atoms, 300 k-points): 22 s on 16 vCPUs (AMD EPYC).", "Together these used 17 vCPU-minutes."]}}